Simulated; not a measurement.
{"formula": "LaF3", "space_group": "Pnma", "property": "effective masses", "method": {"name": "r²SCAN without spin–orbit coupling or phonons, as the bare bands' conductivity masses, averaged over each edge's carriers at 300 K", "program": "The DFT code and BoltzTraP2 26.3.1"}, "notes": ["A carrier's mass is the harmonic mean over directions.", "The distance to the next band is the least at one k-point, among the states within 0.1 eV of the edge.", "Values are capped at 50 mₑ. A heavier mass is only rough, and the interpolation's noise can make it far too light.", "Coordinates of k are in the reciprocal axes of the conventional cell.", "The remaining notes are on the crystal's structure and ground state.", "The gap of a halide in r²SCAN is typically 25 to 35% too narrow, by our tests."], "caution": "Some of these results are doubtful; see the notes after them.", "values": {"electron_mass_mₑ": 46, "electron_masses_by_direction_mₑ": {"along a": 19, "along c": "over 50", "along b": "over 50"}, "electron_density_of_states_mass_mₑ": 42, "effective_density_of_conduction_states_at_300_K_per_cm3": 6.8e+21, "conduction_bottom_at": "near k = (0, 0, 0.26)", "distance_to_the_next_conduction_band_eV": 0.0, "hole_mass_mₑ": 6.6, "hole_masses_by_direction_mₑ": {"along b": 4.5, "along c": 7.6, "along a": 10}, "hole_density_of_states_mass_mₑ": 7.8, "effective_density_of_valence_states_at_300_K_per_cm3": 5.5e+20, "valence_top_at": "Γ", "distance_to_the_next_valence_band_eV": 0.0}, "structure": {"cell": {"a": 6.995, "b": 7.32, "c": 4.468}, "sites": [["La", "4c", 0.1372, 0.25, 0.0576], ["F", "4c", 0.4847, 0.25, 0.9366], ["F", "8d", 0.1648, 0.5694, 0.9091]], "relaxed_in": "r²SCAN", "starting_structure": "a guess, made by putting other elements into another crystal's structure, and relaxing or resizing it with learned potentials"}, "ground_state": {"method": "r²SCAN", "program": "dft", "energy_above_hull_meV_per_atom": 12, "magnetic_order": "none"}, "notes_on_the_results": {"notes": ["Electrons, whose edge lies at a point near k = (0, 0, 0.26): 18.7 mₑ along a, 160 along c and 180 along b, with a harmonic mean of 46.1. Their density-of-states mass, with all bands and valleys, is 41.7 mₑ. At the edge's own wavevector, the next band lies 0.01 eV higher. Among the states within 0.1 eV of the edge, that vertical distance falls to zero.", "HSE06 puts the conduction bottom at Γ, so the electrons' masses may differ from these.", "The remaining notes are on the crystal's structure and ground state.", "The crystal lies 12 meV per atom above another structure of this formula, a measured one (COD 9017319) in space group P-3c1."], "on_the_method": {"known_error": "We have no test on bands as narrow as its electrons' and holes', whose masses depend strongly on the functional, and whose real carriers often hop as small polarons."}}, "run_times": {"this_property": ["r²SCAN single point with band energies (16 atoms, 48 k-points, bands at 52 k-points): 16 s on 4 vCPUs (AMD EPYC).", "r²SCAN single point with band energies, 4 runs (16 atoms, 48 k-points): from 10 s (bands at 251 k-points) to 19 s (bands at 320 k-points) on 16 vCPUs (AMD EPYC), summing to 56 s.", "BoltzTraP2, band interpolation and Boltzmann transport (16 atoms, 30 bands, 547 irreducible k-points): 12 s on 4 vCPUs (AMD EPYC).", "Together these used 17 vCPU-minutes."]}}